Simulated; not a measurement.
{"formula": "NiRuZnGe", "space_group": "Pmmm", "property": "Bader charges", "method": {"name": "r²SCAN, with Bader's analysis of the density", "program": "our DFT code", "known_error": "In our tests on over 100 crystals, our DFT code's and VASP's mean charges of an element differed by 0.01 e in the median, and by about 0.3 e at most, in perchlorates, where our DFT code's match a calculation with all the electrons."}, "notes": ["A Bader charge is not an oxidation state: in a salt it's usually smaller, and in an alloy it also counts how the atoms share the space.", "Our own script averages the atoms' charges, and gives any maximum of the density on a bond between two like atoms of a non-metal or metalloid to those atoms.", "Electrons between the atoms, as in an electride, count as an atom's unless the density has a maximum there."], "values": {"mean_charges_e": {"Ni": -0.15, "Ru": -0.48, "Zn": 0.43, "Ge": 0.2}, "mean_basin_volumes_Å3": {"Ni": 11.8, "Ru": 15.6, "Zn": 10.4, "Ge": 13.0}}, "structure": {"cell": {"a": 3.046, "b": 4.038, "c": 4.131}, "sites": [["Ni", "1a", 0, 0, 0], ["Ru", "1g", 0, 0.5, 0.5], ["Zn", "1f", 0.5, 0.5, 0], ["Ge", "1d", 0.5, 0, 0.5]], "relaxed_in": "r²SCAN", "starting_structure": "a calculated one from the Alexandria database"}, "ground_state": {"method": "r²SCAN", "program": "our DFT code", "energy_above_hull_meV_per_atom": 72, "magnetic_order": "none"}, "run_times": {"this_property": ["Our DFT code, r²SCAN single point with Bader charges (4 atoms, 4,224 k-points): 71 s on 4 vCPUs (Intel Xeon)."]}}